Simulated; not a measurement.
{"formula": "SrCuSeF", "space_group": "P4/nmm", "property": "Bader charges", "method": {"name": "r²SCAN, with Bader's analysis of the density", "program": "our DFT code", "known_error": "In our tests on over 100 crystals, our DFT code's and VASP's mean charges of an element differed by 0.01 e in the median, and by about 0.3 e at most, in perchlorates, where our DFT code's match a calculation with all the electrons."}, "notes": ["A Bader charge is not an oxidation state: in a salt it's usually smaller, and in an alloy it also counts how the atoms share the space.", "Our own script averages the atoms' charges, and gives any maximum of the density on a bond between two like atoms of a non-metal or metalloid to those atoms.", "The remaining notes are on the crystal's structure and ground state.", "r²SCAN puts Cu's and Ag's filled d levels too high, so such a compound's gap is typically 0.6 to 1.1 eV too narrow, and can close."], "values": {"mean_charges_e": {"Sr": 1.62, "Cu": 0.34, "Se": -1.09, "F": -0.86}, "mean_basin_volumes_Å3": {"Sr": 17.0, "Cu": 13.8, "Se": 27.9, "F": 13.9}}, "structure": {"origin_choice": 2, "cell": {"a": 4.051, "c": 8.842}, "sites": [["Sr", "2c", 0.25, 0.25, 0.3392], ["Cu", "2a", 0.75, 0.25, 0], ["Se", "2c", 0.25, 0.25, 0.8317], ["F", "2b", 0.75, 0.25, 0.5]], "relaxed_in": "r²SCAN", "starting_structure": "a calculated one from the Materials Project"}, "ground_state": {"method": "r²SCAN", "program": "our DFT code", "energy_above_hull_meV_per_atom": 0, "magnetic_order": "none"}, "run_times": {"this_property": ["Our DFT code, r²SCAN single point with Bader charges (8 atoms, 294 k-points): 7 s on 4 vCPUs (AMD EPYC)."]}}